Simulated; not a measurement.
{"film": "amorphous Ga–Zn oxide (Ga:Zn = 5:1)", "defect": "an oxygen vacancy", "method": "Plane-wave PAW DFT in VASP 6.6.1, with the potentials In_d, Ga_d_GW, Zn, O and H, at 450 eV, in a periodic amorphous cell of about 72 metal atoms, made self-consistent at the one k-point (¼, ¼, ¼). Each run begins with a rough one in PBEsol, which in a charged cell gives a BRMIX warning, as it starts from neutral atoms. Every run is a single point at a structure that r²SCAN relaxed in our DFT code, in a cell that a learned potential had quenched. A defect's structure is a minimum from a search about one site. It needn't be the lowest there, nor its charge the stable one. The cell has one defect for about 100 O, and a uniform background cancels any charge. Its O are matched to the perfect film's by the least movement, which also names any vacant site, and a distance from the defect is from the nearest of that site and its H. r²SCAN and LAK are meta-GGAs, and HSE06 is a screened hybrid. A quadrupole coupling, as NMR sees it, is C_Q = eQV_zz/h, where V_zz is the largest principal value in size of the electric field gradient at the nucleus, with the atoms at rest and no spin. η is that tensor's asymmetry, from 0 to 1, and near 1 the sign of C_Q means little. Q is 2.85783 for ²H, −25.58 for ¹⁷O, 772 for ¹¹⁵In, 107 for ⁷¹Ga and 122 for ⁶⁷Zn, in mb (Pyykkö, Mol. Phys. 116, 1328, 2018), the last good to 8%. The cores are frozen, so their polarisation is left out. The atoms described are any H, any hydroxyl's O, the nearest metal to any H on metal and, where electrons are trapped, the nearby metal or pair of metals whose spheres gain most s electrons in r²SCAN. Beside an H, those must also match the metals that hold the electrons in our DFT code. If that leaves no O or no metal, the most changed one is added, which is that within 4 Å whose 1s level the defect moves most, up or down. In, Ga and Zn count as bonded to O within 2.65, 2.35 and 2.5 Å, and to H within 2.45, 2.2 and 2.25, and H to O within 1.3.", "film's_making": "The film is modelled by 8 cubic, periodic and stoichiometric cells of 174 atoms, with no surface and no hydrogen of their own. A learned potential cooled each from a melt, at 10 K/ps from 1,900 to 700 K, at no pressure. r²SCAN relaxed the cells to zero pressure, though a cube keeps a shear stress of about 1 GPa, and aged them: it put a vacancy (neutral, and +2) or a proton at each O, or a hydride beside each metal atom, relaxed, undid that and relaxed again, and kept any form that was over 0.04 eV lower with no O–O or metal–metal bond. A wider search can still find lower ones. A sputtered or ALD film isn't made so, and its structure may differ.", "known_errors": "Against PySCF's r²SCAN with all electrons in 11 small molecules, the gradients at In, Ga and Zn were on average 10 to 12% too small with the usual potentials, and 2 to 4% with semicore ones, which free the next s and p shells. With either they were about 4% too small at O, and 3% too large at H. In four cells of amorphous InGaZnO₄, semicore potentials raised In's by 10%, Ga's by 9% and Zn's by 4%. No value here is corrected for that. In five defects' cells with the usual potentials, a cutoff of 600 eV or four k-points moved an element's in r²SCAN by under 1% on average. No larger cell was tried, and no second code has repeated a film.", "lab_check": "Against seven measured couplings of Zn, Ga and O in crystalline oxides and hydroxides, r²SCAN's median miss was 20%, which misses our bar of 15%, LAK's 20% and HSE06's 18%. r²SCAN's were 20 to 26% too small at three Ga, 43% at the one Zn, and up to 17% too large at three O. With semicore potentials, which we tried afterwards, its median miss was 18%. We found none at In or H, or in a film.", "series": "Quadrupole couplings: oxygen vacancies in amorphous Ga–Zn oxide (Ga:Zn = 5:1)", "cell": {"name": "cell 7, site 72", "atoms_with_no_defect": "Ga60 Zn12 O102", "side_Å": 12.86, "film's_density_g/cm³": 5.2}, "charge": "0", "metals_about_the_vacant_site_in_the_perfect_film": "Ga3", "atoms_within_4_Å_of_the_defect_or_described_below,_by_their_numbers_in_this_cell,_xyz_in_Å": "the vacant site: 0.00 0.00 0.00; Ga 28: -0.76 0.67 -1.12; Ga 14: 1.50 0.05 -0.29; O 167: -1.53 1.64 0.37; Ga 39: -0.88 -1.95 0.99; O 149: 0.12 -2.38 -0.45; O 74: 2.19 -0.47 1.43; O 161: -2.46 -1.05 0.73; O 127: -0.46 -1.01 2.56; Ga 0: -0.58 2.14 1.86; O 163: 2.24 1.78 -0.59; O 84: -2.20 -0.09 -2.07; O 171: 2.56 -1.06 -1.34; O 99: -0.27 2.12 -2.25; O 138: 1.04 1.63 2.46; Ga 37: 1.15 -0.16 3.05; Ga 23: -2.92 0.66 1.33; O 140: 0.42 -0.83 -3.18; Ga 17: 1.17 2.95 -1.53; Ga 41: 1.60 -2.22 -2.47; O 153: -1.99 1.29 2.90; Zn 62: -1.47 -1.33 -3.35", "nuclei": [{"nucleus": "¹⁷O of atom 99", "is": "the most changed O within 4 Å", "neighbours_(and_how_many_O_each_metal_has)": "Ga at 1.81 Å (4 O), Ga at 1.90 Å (3 O), Zn at 1.96 Å (4 O)", "from_the_defect_Å": 3.1, "in_the_perfect_film": "Ga at 1.82 Å (4 O), Ga at 1.84 Å (4 O), Zn at 2.00 Å (4 O)", "moved_from_there_Å": 0.05, "in_the_perfect_film_in_r²SCAN": {"C_Q_MHz": 5.74, "η": 0.26}, "C_Q_MHz": {"r²SCAN": 5.43, "LAK": 5.09, "HSE06": 5.59}, "η": {"r²SCAN": 0.38, "LAK": 0.39, "HSE06": 0.38}}, {"nucleus": "⁷¹Ga of atom 28", "is": "a metal with a share of the trapped electrons", "neighbours": "O at 1.89, 1.90 and 1.94 Å; nearest metal Ga at 2.49 Å", "from_the_defect_Å": 1.51, "in_the_perfect_film": "O at 1.84, 1.84, 1.86 and 1.89 Å; nearest metal Ga at 2.99 Å", "moved_from_there_Å": 0.47, "s_electrons_gained_in_r²SCAN": 0.1, "in_the_perfect_film_in_r²SCAN": {"C_Q_MHz": 15.1, "η": 0.44}, "C_Q_MHz": {"r²SCAN": -20.0, "LAK": -21.7, "HSE06": -21.1}, "η": {"r²SCAN": 0.25, "LAK": 0.23, "HSE06": 0.24}}, {"nucleus": "⁷¹Ga of atom 14", "is": "a metal with a share of the trapped electrons", "neighbours": "O at 1.86, 1.91 and 1.92 Å; nearest metal Ga at 2.49 Å", "from_the_defect_Å": 1.53, "in_the_perfect_film": "O at 1.81, 1.83, 1.84 and 1.86 Å; nearest metal Ga at 3.14 Å", "moved_from_there_Å": 0.35, "s_electrons_gained_in_r²SCAN": 0.08, "in_the_perfect_film_in_r²SCAN": {"C_Q_MHz": 8.9, "η": 0.88}, "C_Q_MHz": {"r²SCAN": -18.8, "LAK": -20.4, "HSE06": -19.8}, "η": {"r²SCAN": 0.23, "LAK": 0.23, "HSE06": 0.24}}], "other_atoms_within_4_Å": {"columns": "the atom (and its neighbours), its distance from the defect in Å, C_Q in MHz in the perfect film in r²SCAN, the same here in r²SCAN, LAK and HSE06, and η here in r²SCAN", "rows": ["O 167 (Ga3) 2.27 4.42 4.39 4.10 4.56 0.44", "Ga 39 (4 O, was 5 O) 2.35 -17.9 26.4 26.5 27.1 0.72", "O 149 (Ga2, was Ga3) 2.43 4.75 -4.94 -4.63 5.17 1.00", "O 74 (Ga3) 2.66 5.24 5.87 5.50 6.03 0.39", "O 161 (Ga3) 2.77 6.17 6.05 5.73 6.20 0.48", "O 127 (Ga4) 2.79 -1.82 -2.37 -2.24 -2.46 0.67", "Ga 0 (4 O) 2.90 24.7 28.1 28.3 29.2 0.31", "O 163 (Ga2Zn) 2.93 5.01 4.52 4.20 4.67 0.65", "O 84 (Ga2Zn) 3.02 6.51 6.36 6.01 6.52 0.59", "O 171 (Ga3) 3.08 4.81 4.96 4.60 5.16 0.29", "O 138 (Ga2Zn) 3.13 6.32 6.39 6.09 6.51 0.70", "Ga 37 (5 O) 3.27 18.8 21.0 21.1 21.7 0.75", "Ga 23 (5 O) 3.27 13.9 13.6 13.7 14.1 0.20", "O 140 (Ga2Zn) 3.31 4.74 4.69 4.49 4.80 0.76", "Ga 17 (4 O) 3.52 -10.8 -12.4 -12.5 -13.1 0.65", "Ga 41 (5 O, was 6 O) 3.68 -15.2 -20.0 -20.3 -20.8 0.80", "O 153 (Ga3Zn) 3.75 2.83 2.97 2.80 3.07 0.27", "Zn 62 (4 O) 3.89 15.6 17.0 17.4 17.2 0.20"]}, "run_times": ["r²SCAN ground state, with core levels and field gradients, in VASP, 2 runs (173 to 174 atoms): 551 to 826 s each on 16 vCPUs (AMD EPYC).", "LAK ground state, with core levels and field gradients, in VASP (173 atoms): 622 s on 16 vCPUs (AMD EPYC).", "HSE06 ground state, with core levels and field gradients, in VASP (173 atoms): 3,254 s on 16 vCPUs (AMD EPYC)."]}